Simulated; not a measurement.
{"material": "amorphous Al₀.₅Si₀.₅O₀.₃₉N₀.₉₁ on GaN", "family": "amorphous insulators on GaN and silicon carbide", "design": {"channel": "GaN", "host": "Si", "guest": "Al", "share": 0.5, "nitrogen": 0.7}, "what": "band alignment of amorphous Al₀.₅Si₀.₅O₀.₃₉N₀.₉₁ on GaN(0001)", "method": "The line-up is the mean of 10 stacks in r²SCAN, and the insulator's edges are the median of 6 vibrating cells in dielectric-dependent PBE0. All were quenched with the learned potential PET-MAD. The channel's edges are HSE06's, with spin–orbit coupling. The code is our DFT code, but for the channel's lattice and spin–orbit shift and the permittivity, which are VASP's. The interfaces are abrupt, with no interlayer. A stack has a gap if r²SCAN gives it over 0.3 eV at its one k-point. The others are averaged in, and the barriers are unsound if they are the majority. The optical permittivity is from r²SCAN in VASP.", "check_against_measurements": {"summary": "Barriers for holes were compared with 18 photoemission values from three groups, mostly of simple oxides on GaN. A change of insulator within one group's values was 0.63 eV off, against 1.03 eV for predicting no change, but among the metal oxides alone it was hardly better than predicting no change. Barriers for electrons failed the same check (1.6 eV off, no better than no change), and oxynitrides, the interface's own dipole and the other properties are unchecked.", "properties": {"barrier for holes": {"bar": "missed, with an error in a change of 0.63 eV, where 0.5 was allowed and predicting no change gives 1.03", "least_change_taken_as_resolved": "0.65 eV"}}, "failed": {"barrier for electrons": "an error in a change of 1.63 eV, against a bar of 0.50 and 1.60 for predicting no change"}}, "known_limit": "Against 12 measured cases on GaN and SiC, ten of this method's conduction edges were within about 0.8 eV, as often high as low. MgO's was about 3 eV too low, and that of an oxide of Al and Ti 1.5 eV too high. So a change in the barrier for electrons between insulators was no better than predicting none.", "caveats": ["By our own rule, a cell is partly crystallised if its cations' strongest Bragg peak is over half a perfect crystal's. Glassy ones have 0.15 to 0.4 of it, and some lie between.", "The hybrid's gaps of these glasses can miss those of real films by about 2 eV either way. Silica's is 9.9 eV against a measured 8.9 (Afanas'ev and Stesmans, 2000), and MgO's barriers on GaN are 2.3 eV for holes and 0.1 for electrons, against a measured 1.2 and 2.8 (Supardan and colleagues, 2019)."], "against_photoemission": "This very pair wasn't compared. In the check's Si₃N₄ on GaN, the barrier for holes is 0.53 eV above one group's measured value. Nitrogen moves the valence edge, and this design may miss by another amount.", "percent_of_stacks_with_a_gap": 70.0, "channel_gap_ev": 3.154, "values": {"electron_barrier_ev": 2.246, "hole_barrier_ev": -0.49, "insulator_gap_ev": 4.91, "density_g_cm3": 2.695, "optical_permittivity": 3.423}, "standard_errors_of_sampling": {"electron_barrier_ev": 0.202, "hole_barrier_ev": 0.184, "insulator_gap_ev": 0.112, "density_g_cm3": 0.032, "optical_permittivity": 0.028}, "partly_crystallised_but_counted_with_the_rest": {"stacks": "0 of 10", "cells_of_the_glass": "0 of 6"}, "definitions": "The barrier for holes is the channel's valence edge less the insulator's, and that for electrons is the insulator's conduction edge less the channel's. By our own rule, the glass's valence edge passes over one filled level for every 20 anions, which in oxides usually puts it 0.2 to 0.7 eV under the highest, and with nitrogen can put it further. Its conduction edge passes over up to as many empty levels that are spread over fewer than ten atoms.", "run_times": ["r²SCAN and HSE06 on the channel's crystal in our DFT code (4 atoms): 11 s on 16 vCPUs (Intel Xeon).", "melt, quench and vibrations of the glass with PET-MAD, 6 runs (133 atoms): 2,702 to 4,675 s each on 4 vCPUs (AMD EPYC).", "r²SCAN relaxation of the glass in our DFT code, 6 runs (133 atoms): 99 to 335 s each on 16 vCPUs (AMD EPYC, Intel Xeon).", "levels of the glass in our DFT code, once with HSE06 and twice with dielectric-dependent PBE0, 6 runs (133 atoms): 157 to 650 s each on 16 vCPUs (AMD EPYC, Intel Xeon).", "melt and quench of the insulator on the channel with PET-MAD, 10 runs (317 atoms): 841 to 2,036 s each on 16 vCPUs (AMD EPYC).", "r²SCAN relaxation of the stack in our DFT code, 10 runs (407 atoms): 365 to 685 s each on 16 vCPUs (AMD EPYC, Intel Xeon)."]}